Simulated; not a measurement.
{"formula": "CaMnRhGe2", "space_group": "I-4m2", "property": "band gap", "method": {"name": "HSE06, without phonons or spin–orbit coupling", "program": "dft", "known_error": "In our tests HSE06 closed several narrow gaps, of up to 0.3 eV, and an optical one of 0.75 eV. A zero can also be false where the real crystal has a lower symmetry."}, "notes": ["The remaining notes are on the crystal's structure and ground state.", "r²SCAN can give a metal moments that are too large, or that the real one lacks, and can choose the wrong order."], "caution": "The crystal's structure or ground state is in some doubt; see the notes after the results.", "structure": {"cell": {"a": 4.07, "c": 10.859}, "sites": [["Ca", "2a", 0, 0, 0], ["Mn", "2c", 0, 0.5, 0.25], ["Rh", "2d", 0, 0.5, 0.75], ["Ge", "4e", 0, 0, 0.3816]], "relaxed_in": "r²SCAN", "starting_structure": "a calculated one, made by putting other elements into a structure from the Materials Project or the Crystallography Open Database and relaxing it with the learned potential PET-OMat"}, "values": {"band_gap_eV": 0.0}, "ground_state": {"method": "r²SCAN", "program": "dft", "energy_above_hull_meV_per_atom": 32, "band_gap_eV": 0.0, "magnetic_order": "antiferromagnetic"}, "notes_on_the_results": {"notes": ["The remaining notes are on the crystal's structure and ground state.", "In its magnetic order, a distortion shifts atoms by up to 0.01 Å, which is averaged out in the structure that is given."]}, "run_times": {"this_property": ["HSE06 single point with band energies (10 atoms, 100 k-points, bands at 9 k-points, spin-polarised): 9.7 min on 16 vCPUs (AMD EPYC).", "HSE06 single point (10 atoms, 100 k-points, spin-polarised): 3.8 min on 16 vCPUs (AMD EPYC).", "Together these used 3.6 vCPU-hours."]}}